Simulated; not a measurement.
{"series": "Zn0.67Mg0.33O with n Sr on cation sites, in a cell of 48 formula units, stress-free", "what_changes": "the number n", "about": "These values are gathered from the members' own records, and the series may have further members that aren't given here. A pair of members is compared in the methods that have both. The methods disagree on it if two put it in opposite orders, each by more than any stated margin, and it's otherwise too close to tell if one is within that margin. Signs are counted likewise. A percentage is null where the mean size is within the margin. Agreement between methods doesn't show that they're right.", "quantities": [{"quantity": "the rock salt phase's energy over the wurtzite phase's, in meV per formula unit", "methods_and_checks": ["DFT, from structures that the learned potential PET-MAD proposed. Each semilocal functional has its own relaxations, and any other method is a single point on those of r²SCAN+rVV10. Rock salt's cations are always quasi-random. The nearest checks against measurements follow, for r²SCAN+rVV10. The dopant's share past which rock salt is lower than wurtzite, against where it first appears in films: 33% off on 4 values (mark 25%). This missed our marks. It's 49% against 35 to 40% in AlScN, 37% against 58% in ZnMgO, and 19% against 30% in AlCrN."], "members": [{"member": "n = 0 (Zn32Mg16O48)", "r²SCAN+rVV10": 15.5, "r²SCAN": 65.0, "PBEsol": 72.9, "LDA": 50.8, "HSE06": 116.6}, {"member": "n = 2 (Zn30Mg16Sr2O48)", "r²SCAN+rVV10": 34.2, "r²SCAN": 82.5, "PBEsol": 83.4, "LDA": 62.3, "HSE06": 131.6}, {"member": "n = 4 (Zn28Mg16Sr4O48)", "r²SCAN+rVV10": 36.7, "r²SCAN": 82.9, "PBEsol": 79.4, "LDA": 59.1, "HSE06": 129.8}, {"member": "n = 8 (Zn24Mg16Sr8O48)", "r²SCAN+rVV10": 35.1, "r²SCAN": 73.3, "PBEsol": 67.4, "LDA": 48.3, "HSE06": 117.1}], "agreement": {"margin": 2.0, "all methods": {"on_each_member's_sign": {"agree": 4, "disagree": 0}, "on_each_pair's_order": {"agree": 2, "disagree": 2, "too_close_to_tell": 2}}, "r²SCAN against r²SCAN+rVV10": {"on_each_member's_sign": {"agree": 4, "disagree": 0}, "on_each_pair's_order": {"agree": 3, "disagree": 0, "too_close_to_tell": 3}, "mean_difference": 45.5, "mean_absolute_difference_as_percent_of_the_mean_size": 150.0, "mean_absolute_difference_in_changes_between_members_as_percent_of_their_mean_size": 55.8}, "PBEsol against r²SCAN+rVV10": {"on_each_member's_sign": {"agree": 4, "disagree": 0}, "on_each_pair's_order": {"agree": 2, "disagree": 2, "too_close_to_tell": 2}, "mean_difference": 45.4, "mean_absolute_difference_as_percent_of_the_mean_size": 149.5, "mean_absolute_difference_in_changes_between_members_as_percent_of_their_mean_size": 126.8}, "LDA against r²SCAN+rVV10": {"on_each_member's_sign": {"agree": 4, "disagree": 0}, "on_each_pair's_order": {"agree": 2, "disagree": 2, "too_close_to_tell": 2}, "mean_difference": 24.7, "mean_absolute_difference_as_percent_of_the_mean_size": 81.5, "mean_absolute_difference_in_changes_between_members_as_percent_of_their_mean_size": 111.6}, "HSE06 against r²SCAN+rVV10": {"on_each_member's_sign": {"agree": 4, "disagree": 0}, "on_each_pair's_order": {"agree": 2, "disagree": 0, "too_close_to_tell": 4}, "mean_difference": 93.4, "mean_absolute_difference_as_percent_of_the_mean_size": 307.5, "mean_absolute_difference_in_changes_between_members_as_percent_of_their_mean_size": 95.5}}}, {"quantity": "the wurtzite phase's gap, in eV", "methods_and_checks": ["DFT, from structures that the learned potential PET-MAD proposed. Each semilocal functional has its own relaxations, and any other method is a single point on those of r²SCAN+rVV10. The gap counts a defect's level. The nearest checks against measurements follow. The HSE06 gap, against AlScN, AlBN, AlYN and ZnMgO films: 12% off on 13 values (mark 10%); the changes are 39% off; 7 of 8 go the right way. This missed our marks."], "members": [{"member": "n = 0 (Zn32Mg16O48)", "r²SCAN+rVV10": 2.03, "r²SCAN": 2.07, "PBEsol": 1.48, "LDA": 1.59, "HSE06": 3.34}, {"member": "n = 2 (Zn30Mg16Sr2O48)", "r²SCAN+rVV10": 2.11, "r²SCAN": 2.15, "PBEsol": 1.57, "LDA": 1.68, "HSE06": 3.39}, {"member": "n = 4 (Zn28Mg16Sr4O48)", "r²SCAN+rVV10": 2.13, "r²SCAN": 2.17, "PBEsol": 1.6, "LDA": 1.7, "HSE06": 3.4}, {"member": "n = 8 (Zn24Mg16Sr8O48)", "r²SCAN+rVV10": 2.27, "r²SCAN": 2.32, "PBEsol": 1.76, "LDA": 1.85, "HSE06": 3.47}], "agreement": {"margin": 0.03, "all methods": {"on_each_member's_sign": {"agree": 4, "disagree": 0}, "on_each_pair's_order": {"agree": 5, "disagree": 0, "too_close_to_tell": 1}}, "r²SCAN against r²SCAN+rVV10": {"on_each_member's_sign": {"agree": 4, "disagree": 0}, "on_each_pair's_order": {"agree": 5, "disagree": 0, "too_close_to_tell": 1}, "mean_difference": 0.0425, "mean_absolute_difference_as_percent_of_the_mean_size": 2.0, "mean_absolute_difference_in_changes_between_members_as_percent_of_their_mean_size": 4.1}, "PBEsol against r²SCAN+rVV10": {"on_each_member's_sign": {"agree": 4, "disagree": 0}, "on_each_pair's_order": {"agree": 5, "disagree": 0, "too_close_to_tell": 1}, "mean_difference": -0.532, "mean_absolute_difference_as_percent_of_the_mean_size": 24.9, "mean_absolute_difference_in_changes_between_members_as_percent_of_their_mean_size": 17.6}, "LDA against r²SCAN+rVV10": {"on_each_member's_sign": {"agree": 4, "disagree": 0}, "on_each_pair's_order": {"agree": 5, "disagree": 0, "too_close_to_tell": 1}, "mean_difference": -0.43, "mean_absolute_difference_as_percent_of_the_mean_size": 20.1, "mean_absolute_difference_in_changes_between_members_as_percent_of_their_mean_size": 8.1}, "HSE06 against r²SCAN+rVV10": {"on_each_member's_sign": {"agree": 4, "disagree": 0}, "on_each_pair's_order": {"agree": 5, "disagree": 0, "too_close_to_tell": 1}, "mean_difference": 1.27, "mean_absolute_difference_as_percent_of_the_mean_size": 59.3, "mean_absolute_difference_in_changes_between_members_as_percent_of_their_mean_size": 45.9}}}, {"quantity": "the barrier to uniform reversal by the layered hexagonal structure, in meV per formula unit", "methods_and_checks": ["DFT, from structures that the learned potential PET-MAD proposed. Each semilocal functional has its own relaxations, and any other method is a single point on those of r²SCAN+rVV10. A barrier is its top over the starting state, so it leaves out the larger climb from any lower structure on the way. Barriers have no measured values. The nearest checks against measurements follow, for r²SCAN+rVV10. The steepest slope of a uniform reversal's energy against its polarisation, in stress-free cells, against alloy films' coercive fields: 4.0 times as large on 9 values (mark 50%). This missed our marks. In clamped AlScN it's 6 times. Films switch by nuclei and moving walls. That slope's relative changes, against those of coercive fields: the changes are 39% off; 12 of 14 go the right way. This met our marks."], "members": [{"member": "n = 0 (Zn32Mg16O48)", "r²SCAN+rVV10": 51.2, "r²SCAN": 59.8, "PBEsol": 59.3, "LDA": 56.4, "HSE06": 70.0}, {"member": "n = 2 (Zn30Mg16Sr2O48)", "r²SCAN+rVV10": 60.0, "r²SCAN": 69.2, "PBEsol": 66.3, "LDA": 63.1, "HSE06": 79.3}, {"member": "n = 4 (Zn28Mg16Sr4O48)", "r²SCAN+rVV10": 67.4, "r²SCAN": 76.2, "PBEsol": 71.0, "LDA": 68.4, "HSE06": 85.0}, {"member": "n = 8 (Zn24Mg16Sr8O48)", "r²SCAN+rVV10": 64.5, "r²SCAN": 72.3, "PBEsol": 65.6, "LDA": 62.6, "HSE06": 79.6}], "agreement": {"margin": 2.0, "all methods": {"on_each_member's_sign": {"agree": 4, "disagree": 0}, "on_each_pair's_order": {"agree": 5, "disagree": 0, "too_close_to_tell": 1}}, "r²SCAN against r²SCAN+rVV10": {"on_each_member's_sign": {"agree": 4, "disagree": 0}, "on_each_pair's_order": {"agree": 6, "disagree": 0}, "mean_difference": 8.6, "mean_absolute_difference_as_percent_of_the_mean_size": 14.2, "mean_absolute_difference_in_changes_between_members_as_percent_of_their_mean_size": 8.3}, "PBEsol against r²SCAN+rVV10": {"on_each_member's_sign": {"agree": 4, "disagree": 0}, "on_each_pair's_order": {"agree": 5, "disagree": 0, "too_close_to_tell": 1}, "mean_difference": 4.77, "mean_absolute_difference_as_percent_of_the_mean_size": 7.9, "mean_absolute_difference_in_changes_between_members_as_percent_of_their_mean_size": 44.6}, "LDA against r²SCAN+rVV10": {"on_each_member's_sign": {"agree": 4, "disagree": 0}, "on_each_pair's_order": {"agree": 5, "disagree": 0, "too_close_to_tell": 1}, "mean_difference": 1.85, "mean_absolute_difference_as_percent_of_the_mean_size": 4.6, "mean_absolute_difference_in_changes_between_members_as_percent_of_their_mean_size": 44.1}, "HSE06 against r²SCAN+rVV10": {"on_each_member's_sign": {"agree": 4, "disagree": 0}, "on_each_pair's_order": {"agree": 5, "disagree": 0, "too_close_to_tell": 1}, "mean_difference": 17.7, "mean_absolute_difference_as_percent_of_the_mean_size": 29.1, "mean_absolute_difference_in_changes_between_members_as_percent_of_their_mean_size": 26.0}}}, {"quantity": "the barrier on the lowest free path found, in meV per formula unit", "methods_and_checks": ["DFT, from structures that the learned potential PET-MAD proposed. Each semilocal functional has its own relaxations, and any other method is a single point on those of r²SCAN+rVV10. A barrier is its top over the starting state, so it leaves out the larger climb from any lower structure on the way. On a free path the rows of atoms needn't reverse in step, so its barrier depends on the cell's size. The main method is r²SCAN+rVV10. The other methods have only the saddle that is highest in the main one. Barriers have no measured values. The nearest checks against measurements follow, for r²SCAN+rVV10. The steepest slope of a uniform reversal's energy against its polarisation, in stress-free cells, against alloy films' coercive fields: 4.0 times as large on 9 values (mark 50%). This missed our marks. In clamped AlScN it's 6 times. Films switch by nuclei and moving walls. That slope's relative changes, against those of coercive fields: the changes are 39% off; 12 of 14 go the right way. This met our marks."], "members": [{"member": "n = 0 (Zn32Mg16O48)", "note": "Its rows are in step at its top.", "r²SCAN+rVV10": 51.1, "r²SCAN": 59.8, "PBEsol": 59.3, "LDA": 56.3, "HSE06": 70.0}, {"member": "n = 2 (Zn30Mg16Sr2O48)", "r²SCAN+rVV10": 54.4, "r²SCAN": 50.8, "PBEsol": 49.3, "LDA": 54.7, "HSE06": 47.2}, {"member": "n = 4 (Zn28Mg16Sr4O48)", "r²SCAN+rVV10": 49.5, "r²SCAN": 45.0, "PBEsol": 43.6, "LDA": 49.1, "HSE06": 40.1}, {"member": "n = 8 (Zn24Mg16Sr8O48)", "r²SCAN+rVV10": 32.6, "r²SCAN": 28.8, "PBEsol": 28.9, "LDA": 33.0, "HSE06": 25.1}], "agreement": {"margin": 2.0, "all methods": {"on_each_member's_sign": {"agree": 4, "disagree": 0}, "on_each_pair's_order": {"agree": 4, "disagree": 1, "too_close_to_tell": 1}}, "r²SCAN against r²SCAN+rVV10": {"on_each_member's_sign": {"agree": 4, "disagree": 0}, "on_each_pair's_order": {"agree": 4, "disagree": 1, "too_close_to_tell": 1}, "mean_difference": -0.8, "mean_absolute_difference_as_percent_of_the_mean_size": 11.0, "mean_absolute_difference_in_changes_between_members_as_percent_of_their_mean_size": 59.4}, "PBEsol against r²SCAN+rVV10": {"on_each_member's_sign": {"agree": 4, "disagree": 0}, "on_each_pair's_order": {"agree": 4, "disagree": 1, "too_close_to_tell": 1}, "mean_difference": -1.63, "mean_absolute_difference_as_percent_of_the_mean_size": 12.2, "mean_absolute_difference_in_changes_between_members_as_percent_of_their_mean_size": 65.2}, "LDA against r²SCAN+rVV10": {"on_each_member's_sign": {"agree": 4, "disagree": 0}, "on_each_pair's_order": {"agree": 4, "disagree": 0, "too_close_to_tell": 2}, "mean_difference": 1.38, "mean_absolute_difference_as_percent_of_the_mean_size": 3.4, "mean_absolute_difference_in_changes_between_members_as_percent_of_their_mean_size": 25.2}, "HSE06 against r²SCAN+rVV10": {"on_each_member's_sign": {"agree": 4, "disagree": 0}, "on_each_pair's_order": {"agree": 4, "disagree": 1, "too_close_to_tell": 1}, "mean_difference": -1.3, "mean_absolute_difference_as_percent_of_the_mean_size": 22.9, "mean_absolute_difference_in_changes_between_members_as_percent_of_their_mean_size": 127.2}}}, {"quantity": "the polarisation that reverses by the layered hexagonal structure, in μC/cm²", "methods_and_checks": ["DFT, from structures that the learned potential PET-MAD proposed. Each semilocal functional has its own relaxations, and any other method is a single point on those of r²SCAN+rVV10. The nearest checks against measurements follow, for r²SCAN+rVV10. The polarisation, against the remanent one of AlScN, AlBN, AlYN, AlGdN, GaScN and ZnMgO films: 7% off on 15 values (mark 10%); the changes are 37% off; 6 of 6 go the right way. This met our marks."], "members": [{"member": "n = 0 (Zn32Mg16O48)", "r²SCAN+rVV10": 82.5, "r²SCAN": 82.2, "PBEsol": 82.6, "LDA": 84.9}, {"member": "n = 2 (Zn30Mg16Sr2O48)", "r²SCAN+rVV10": 79.6, "r²SCAN": 79.5, "PBEsol": 79.8, "LDA": 81.8}, {"member": "n = 4 (Zn28Mg16Sr4O48)", "r²SCAN+rVV10": 77.1, "r²SCAN": 76.9, "PBEsol": 77.1, "LDA": 79.1}, {"member": "n = 8 (Zn24Mg16Sr8O48)", "r²SCAN+rVV10": 71.5, "r²SCAN": 71.2, "PBEsol": 71.5, "LDA": 73.3}], "agreement": {"margin": 0.3, "all methods": {"on_each_member's_sign": {"agree": 4, "disagree": 0}, "on_each_pair's_order": {"agree": 6, "disagree": 0}}, "r²SCAN against r²SCAN+rVV10": {"on_each_member's_sign": {"agree": 4, "disagree": 0}, "on_each_pair's_order": {"agree": 6, "disagree": 0}, "mean_difference": -0.225, "mean_absolute_difference_as_percent_of_the_mean_size": 0.3, "mean_absolute_difference_in_changes_between_members_as_percent_of_their_mean_size": 2.0}, "PBEsol against r²SCAN+rVV10": {"on_each_member's_sign": {"agree": 4, "disagree": 0}, "on_each_pair's_order": {"agree": 6, "disagree": 0}, "mean_difference": 0.075, "mean_absolute_difference_as_percent_of_the_mean_size": 0.1, "mean_absolute_difference_in_changes_between_members_as_percent_of_their_mean_size": 2.0}, "LDA against r²SCAN+rVV10": {"on_each_member's_sign": {"agree": 4, "disagree": 0}, "on_each_pair's_order": {"agree": 6, "disagree": 0}, "mean_difference": 2.1, "mean_absolute_difference_as_percent_of_the_mean_size": 2.7, "mean_absolute_difference_in_changes_between_members_as_percent_of_their_mean_size": 5.6}}}]}